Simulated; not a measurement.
{"formula": "HfO2", "space_group": "Pca2_1", "property": "point defect", "of": {"defect": "interstitial Mg"}, "method": {"name": "r²SCAN supercell at one k-point, searched from several starting structures in PBEsol, relaxed in VASP, given its energies by single points in our DFT code, corrected for its size, and set against HSE06's band edges, with VASP's changes of energy in a larger supercell of 192 atoms", "program": "VASP 6.6.1 for the supercells' structures, with our DFT code for their energies, our DFT code for the band edges and the permittivity, and pydefect 0.10.1 for the correction", "known_error": "This sort of defect wasn't checked systematically, but donors' levels deeper than 0.1 eV were 0.4 eV from measured ones on average, and anion vacancies' 0.6 eV; formation energies were 0.5 eV off for Schottky and Frenkel pairs, nearly all in halides, and a like calculation of neutral oxygen vacancies was 0.8 eV off; those tests had no larger supercell. All those tests but the oxygen vacancies' had VASP's energies for the supercells, and not our DFT code's. The cells weren't relaxed again in our DFT code, which would usually change the energies only slightly. A capture's relaxation and emission peak are more sensitive to that."}, "notes": ["Charges from +2 to −2 were calculated, in a supercell of 96 atoms whose images lie 10.5 Å apart. There, at one mean-value k-point, away from Γ, VASP relaxed 23 defect structures with PBEsol, and then, with r²SCAN, the best at each charge that the defect held. A relaxation stops, often at its first step in the second functional, once it is predicted to gain under 4 meV more in the first or 8 meV in the second, and that gain is counted. One that runs out of steps may have up to 50 meV left. The size correction (after Kumagai and Oba) uses a static permittivity of 19 to 24 by axis.", "Only its likeliest places were calculated, so a lower one may have been missed. Only the nearest neighbours are listed, so longer bonds may be left out. HSE06 often makes so wide a gap too narrow, by a few tenths of an eV or, in the widest, by over 2 eV, so levels may lie further from one edge or both than is given, and one just inside the true gap may be missed. The edges' error also passes into the formation energies of charged states, and of those with a shallow or localised carrier.", "The remaining notes are on the crystal's structure and ground state.", "The gap in r²SCAN is typically 20 to 30% too narrow, by our tests."], "caution": "Some of these results are doubtful; see the notes after them.", "values": {"host_band_gap_eV": 6.08, "stable_charges": [2, 1], "further_charges_may_be_stable": true, "transition_levels": [{"charges": "+2/+1", "above_valence_band_eV": 4.84, "below_conduction_band_eV": 1.25, "kind": "electron localised at the defect"}], "formation_energy_with_fermi_level_at_valence_band_top_eV": {"+2": -4.71, "+1": 0.13}, "formation_energy_with_fermi_level_in_mid_gap_eV": 1.38, "growth_for_these_energies": {"favours_the_defect": "most", "chemical_potentials_from_elements_at_0_K_eV": {"Mg": -0.31}, "in_equilibrium_with": ["solid Hf₆O (structure by analogy)", "solid MgO from the Materials Project"]}, "unpaired_electrons": {"+2": 0, "+1": 1}, "capture_of_a_carrier": {"charge_before": 1, "captures": "hole", "zero_phonon_line_eV": 4.84, "relaxation_energy_eV": 1.3, "mean_phonon_energy_meV": 56, "huang_rhys_factor": 23.4, "classical_barrier_to_nonradiative_capture_eV": 2.41, "emission_peak_if_radiative_eV": 3.54, "emission_width_at_300_K_eV": 0.71}}, "structure": {"cell": {"a": 5.247, "b": 5.031, "c": 5.06}, "sites": [["Hf", "4a", 0.0325, 0.233, 0], ["O", "4a", 0.133, 0.43, 0.3602], ["O", "4a", 0.2321, 0.9611, 0.7499]], "relaxed_in": "r²SCAN", "starting_structure": "a calculated one from the Materials Project"}, "ground_state": {"method": "r²SCAN", "program": "our DFT code", "energy_above_hull_meV_per_atom": 20, "magnetic_order": "none"}, "notes_on_the_results": {"notes": ["Aligned by the mean electrostatic potential, HSE06's valence-band top lies 0.71 eV below r²SCAN's, and its conduction-band bottom 0.47 eV above r²SCAN's, whose gap is 4.90 eV with the supercell's settings. These values leave out spin–orbit coupling, which narrows the ground state's gap by 0.05 eV. Unless it is said below, a deep level stays put while those edges move, so its depth changes by that edge's shift.", "The formation energies and levels are from single points in our DFT code with r²SCAN, at the same k-point, on the structures that VASP relaxed: the perfect cell's and the defect's at charges of +2, +1, 0, −1 and −2, and also as the trapped electron distorts it. The elements' energies are our DFT code's too, as the chemical potentials are. The structures, the spins, the orbitals that decide which states count, the changes in the larger supercell and the relaxation that follows a capture are VASP's. So are r²SCAN's own gap and band edges above, and the energy by which the perfect crystal traps a carrier, which therefore compares only roughly with the energies here.", "With r²SCAN, VASP also relaxed the states that are stable or nearly so in a larger supercell, of 192 atoms whose images lie 14.3 Å apart, and corrected them likewise. That changed their energies by +0.13 eV at +2, +0.01 eV at +1 with the electron trapped, +0.01 eV at 0, −0.03 eV at −1 and −0.05 eV at −2. The results include those changes, while the structures, the relaxation that follows a capture and any other state's energy are the first cell's. Counting from the valence-band top, the first cell alone gave (+2/+1) at 4.96 eV; (+1/−2) at 5.15 eV. Not all of that is settled. A still larger cell might move (+2/+1) and the formation energy by up to as much again, either way.", "At the level (+2/+1) the electron is localised on a pair of Hf that were 3.26 Å apart. Its energy is taken from the orbital that it fills, in the distorted cell with that orbital empty, since r²SCAN would spread it out, and moves with the conduction-band bottom from r²SCAN to HSE06.", "At a charge of +2, it has 6 O at 1.89 to 2.07 Å. At a charge of −2, it has 5 O at 1.94 to 2.10 Å. At a charge of +1 the defect has the localised electron. It is shared by two Hf, which close from 3.26 to 3.01 Å and hold 46% and 23% of its orbital.", "At a charge of 0 it or the atoms near it can rearrange, but the best such structure that was found misses being stable by 0.04 eV where it comes nearest: it has 5 O at 1.90 to 2.03 Å.", "From its element at 0 K, whatever else that would form, it costs 0.31 eV less.", "At a charge of +1 the defect can capture a hole from the valence-band top, which frees 4.84 eV. The atoms then move, by 3.9 amu^½ Å in mass-weighted distance, and give 1.30 eV to phonons, so the emission peaks at 3.54 eV. Of that relaxation, 0.31 eV is the correction for the cell's size, mostly for the ions' polarisation beyond it. The motion and its forces are only those within the cell. By the forces that set off that motion, the phonons' mean energy is 56 meV, and so the Huang–Rhys factor is 23. That makes the band 0.63 eV wide at half its height in the cold, and 0.71 eV at 300 K. The two states' parabolas cross 2.4 eV up, which is the classical barrier to capture without light. Any error in HSE06's gap passes into these energies. Stiff modes rule the phonons' mean energy, so the Huang–Rhys factor is a lower bound. The hole is taken from its band's edge, though by this method it first traps itself in this crystal, by 0.57 eV, which would lower the zero-phonon line by as much. In our tests in GaN, this method's emission peaks were 0.15 to 0.9 eV too low.", "At a charge of −2 the defect has more electrons than its kind usually holds. The extra electrons may be trapped on the host's atoms beside it, and no run shows whether they would be lower if trapped far away.", "A charge more negative than 0 would be unusual for this defect, and isn't counted. By this method an electron also traps itself in the perfect crystal, by 0.36 eV, so no more than the rest of its depth binds it to the defect. Whether a charge more negative than +1 is stable isn't known, since that turns on an energy that this method can't give.", "These numbers aren't settled, and are only for information. With the Fermi level at the valence-band top, the formation energy came out at 5.30 eV at a charge of 0, 10.45 eV at −1 and 15.52 eV at −2. Counted from the valence-band top, the runs put the level (+1/−2) at 5.13 eV.", "O₂ is taken as no richer than at 1000 K and 1 bar, and all else is at 0 K. With the Fermi level less than 2.35 eV above the valence-band top its energy is below zero, so it would form until it had pushed the Fermi level back.", "The functionals r²SCAN, HSE06 and DD-RSH-CAM agree that this defect can turn positive (a donor level), and that it is stable at a charge of +2 and +1. A level counts here however deep it is, and needn't dope the crystal. Further charges may be stable in each. The one level that can be compared is (+2/+1): r²SCAN, HSE06 and DD-RSH-CAM put it 80%, 82% and 81% of the way up their gaps, and differ by 2% of the gap. These results aren't independent: each hybrid starts from r²SCAN's structures and spins and tries no other charge, and r²SCAN takes HSE06's band edges. The programs differ too, since r²SCAN's energies are our DFT code's and a hybrid's are VASP's, which can account for part of any disagreement. In r²SCAN, the two programs put this defect's levels up to 0.02 eV apart, or 0.4% of the gap.", "The remaining notes are on the crystal's structure and ground state.", "The crystal lies 20 meV per atom above another structure of this formula, a measured one (COD 1528988) in space group P2_1/c."]}, "run_times": {"this_property": ["Our DFT code, r²SCAN single point, 8 runs: from 13 s (12 atoms, 96 k-points) to 4.0 min (97 atoms, 1 k-point, spin-polarised, charged cell) on 4 vCPUs, summing to 14 min.", "Our DFT code, HSE06 single point with band energies (12 atoms, 36 k-points, bands at 10 k-points): 60 s on 16 vCPUs (AMD EPYC).", "Our DFT code, r²SCAN single point with band energies, 2 runs (12 atoms, 128 k-points): 17 s (bands at 4 k-points) and 42 s (bands at 18 k-points) on 4 vCPUs.", "Our DFT code, r²SCAN DFPT Γ-point phonons, permittivity and Born charges with their ground state (12 atoms, 96 k-points, further k-points of its own for the field's response): 32 s on 16 vCPUs (AMD EPYC).", "pydefect, finite-size charge corrections, 34 runs: 1 to 7 s each on 4 vCPUs (AMD EPYC), summing to 97 s.", "Its runs, timed or not, include those on the perfect crystal, and any on an element, but not those behind its hull of competing phases."]}}